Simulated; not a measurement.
{"formula": "Rb3FeBr5", "space_group": "Ibam", "property": "refractive index and optical absorption", "method": {"name": "r²SCAN+U+rVV10 by independent particles, moved to HSE06's gap, without excitons, local fields, phonons or spin–orbit coupling", "program": "dft", "known_error": "We have no test on magnets, and in our tests on 54 other crystals with direct gaps over 1.2 eV, it missed the refractive index measured below the gap by 3% on average."}, "notes": ["In a magnet one shift for all transitions is crude, and those within an ion's own shell, which colour many such crystals, are missing.", "The onsets share the error of HSE06's gap. In our tests on 44 magnetic insulators of 3d metals, HSE06 missed the measured gap, mostly an edge of absorption, by 0.7 eV on average, and was usually too wide.", "Coordinates of k are in the reciprocal axes of the conventional cell.", "The remaining notes are on the crystal's structure and ground state.", "In our tests on five chlorides and bromides, the gap in r²SCAN with a U was up to 1.5 eV too narrow.", "r²SCAN+U+rVV10 can choose the wrong magnetic order, or give one to a crystal that really has none.", "With a U, an order of the d orbitals can distort a crystal far more than it really does."], "caution": "The crystal's structure or ground state is in some doubt; see the notes after the results.", "structure": {"cell": {"a": 8.98, "b": 9.099, "c": 15.006}, "sites": [["Rb", "4a", 0, 0, 0.25], ["Rb", "8j", 0.1551, 0.3452, 0], ["Fe", "4b", 0.5, 0, 0.25], ["Br", "4c", 0, 0, 0], ["Br", "16k", 0.1492, 0.3457, 0.3491]], "relaxed_in": "r²SCAN+U+rVV10 (U = 2.5 eV on Fe)", "starting_structure": "a calculated one from the Alexandria database"}, "values": {"refractive_index_at_long_wavelengths": 1.72, "electronic_permittivity": 2.95, "refractive_index_at_589_nm": 1.75, "refractive_index_at_589_nm_by_polarisation": {"along a": 1.75, "along b": 1.74, "along c": 1.76}, "birefringence_at_long_wavelengths": 0.015, "birefringence_at_589_nm": 0.019, "abbe_number": 31, "onset_of_direct_absorption_at_1_per_μm_eV": 3.81, "onset_above_band_gap_eV": 0.23, "onset_of_direct_absorption_at_10_per_μm_eV": 5.13, "direct_absorption_at_589_nm_per_μm": 0, "efficiency_of_an_ideal_solar_cell_0.5_μm_thick_by_direct_absorption_percent": 0.2}, "ground_state": {"method": "r²SCAN+U+rVV10", "program": "dft", "energy_above_hull_meV_per_atom": 2, "magnetic_order": "antiferromagnetic", "kind_of_order_is_decided_in_this_method": false}, "notes_on_the_results": {"notes": ["Every transition is moved up by 0.69 eV, which makes the least direct gap 3.58 eV, as in HSE06. That is also its band gap.", "The transition across r²SCAN+U+rVV10's least direct gap, at a point near k = (0, 0.33, 0), is forbidden or nearly so: its Kane energy 2|p|²/m is under 0.01 eV. The first transition at that point whose mean Kane energy is 1 eV or more lies 2.12 eV higher.", "Some polarisation reaches 1 per μm at 3.80 eV, and at 4.00 eV all of them do, a spread of 0.21 eV. By axis, it is first reached at 3.80 eV along a, 4.00 eV along b and 3.89 eV along c.", "Up to 11 eV, the mean ε₂, smoothed by 0.1 eV, has peaks of 0.33 at 4.0 eV, 0.94 at 5.5 eV, 2.7 at 7.5 eV and 4.5 at 8.4 eV.", "The remaining notes are on the crystal's structure and ground state.", "The crystal's relaxation began in space group I4/mcm with 18 atoms in the primitive cell, and didn't keep that symmetry.", "The magnetic order is undecided, since the lowest states are too close to rank with confidence.", "The gap depends on the order: in r²SCAN+U+rVV10 and on the same k-points, another state, with a net moment of 4.0 μB per formula unit, has a gap that is 0.10 eV narrower."]}, "run_times": {"this_property": ["HSE06 single point with band energies (18 atoms, 16 k-points, bands at 4 k-points, spin-polarised): 1.9 min on 16 vCPUs (Intel Xeon).", "r²SCAN+U+rVV10 single point with independent-particle optics (18 atoms, 72 k-points, 36-point k-mesh for the optics, 193 bands, k·p interpolation between the k-points, spin-polarised): 1.9 min on 16 vCPUs (Intel Xeon).", "r²SCAN+U+rVV10 single point with independent-particle optics (18 atoms, 72 k-points, 1 k-point for the optics, 53 empty bands, spin-polarised): 89 s on 16 vCPUs (Intel Xeon).", "Together these used 85 vCPU-minutes."]}}